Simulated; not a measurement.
{"formula": "Tl(NH3)2Cl", "space_group": "C2/c", "property": "lattice thermal conductivity", "of": {"temperature_K": 300}, "method": {"name": "the phonons' Boltzmann equation by relaxation times, with three-phonon and isotope scattering, and wave-like tunnelling between branches, on forces from r²SCAN+rVV10", "program": "The DFT code and phono3py 4.13, with our own scripts for the force constants", "known_error": "In our tests near 300 K, some in PBEsol, crystals that were too anharmonic for this method or had imaginary modes came out at 0.3 to 4 times the measured value."}, "notes": ["The crystal is taken as perfectly ordered, and any mixing of its elements on one kind of site, as in a solid solution, would usually lower the conductivity, and greatly if their masses differ widely.", "Hydrogen's zero-point motion is large, and its effect on the force constants is left out.", "Wavevectors q are in the reciprocal axes of the conventional cell.", "The vibrations are calculated without spin–orbit coupling, which can shift them with such heavy atoms.", "The remaining notes are on the crystal's structure and ground state.", "Without spin–orbit coupling, the gap in r²SCAN+rVV10 of a halide of Tl or Pb is typically about 10% too narrow.", "With spin–orbit coupling a gap in r²SCAN+rVV10 is usually too narrow, so it needn't be nearer the real one than the gap without."], "caution": "Some of these results are doubtful; see the notes after them.", "values": {"conductivity_W_per_m_K": null}, "structure": {"cell": {"a": 9.561, "b": 8.851, "c": 5.827, "beta": 84}, "sites": [["Tl", "4e", 0, 0.1604, 0.25], ["N", "8f", 0.1823, 0.3765, 0.1951], ["H", "8f", 0.134, 0.5233, 0.7388], ["H", "8f", 0.212, 0.3799, 0.0229], ["H", "8f", 0.2295, 0.1364, 0.7231], ["Cl", "4e", 0, 0.7111, 0.25]], "relaxed_in": "r²SCAN+rVV10", "starting_structure": "a calculated one from the Alexandria database"}, "ground_state": {"method": "r²SCAN+rVV10", "program": "dft", "energy_above_hull_meV_per_atom": 9, "magnetic_order": "none"}, "notes_on_the_results": {"notes": ["The conductivity isn't settled, since the fitted force constants give imaginary phonons, among them one of 8i cm⁻¹ at q = (1/2, 0, 0) (in the Brillouin zone of C2/c), moving the atoms mostly along c, with 43% of its kinetic energy on N, 29% on Cl, 16% on H and 12% on Tl, which may be the fit's error or a real instability.", "With the imaginary modes simply left out, phono3py gives 1.7 W/(m K) at 300 K, as a mean over directions, with principal values from 0.87 to 2.8. That is by relaxation times and tunnelling, and without four-phonon scattering. It may be far off, and counts as no value. In our test in DFT, five real crystals with modes of up to 110i cm⁻¹ came out at 0.3 to 1.9 times their measured conductivities.", "In its harmonic spectrum, by frozen waves, a mode at Γ or on the zone's boundary is too soft, beside the calculation's noise, to be sure of its frequency or that it's real."]}, "run_times": {"this_property": ["Drawing of randomly displaced supercells: 3 s on 4 vCPUs (AMD EPYC).", "r²SCAN+rVV10 single point, 74 runs: from 4 s (80 atoms, 4 k-points) to 20 s (100 atoms, 4 k-points) on 16 vCPUs, summing to 11 min.", "r²SCAN DFPT permittivity and Born charges with their ground state (20 atoms, 48 k-points, further k-points of its own for the field's response): 13 s on 16 vCPUs (Intel Xeon).", "phono3py, harmonic phonons, after a fit of force constants to given forces (20 atoms, 350 q-points): 2.5 min on 16 vCPUs (AMD EPYC).", "phono3py, phonon Boltzmann transport by relaxation times with three-phonon scattering, after a fit of force constants to given forces (20 atoms, 350 q-points): 3.7 min on 16 vCPUs (AMD EPYC).", "Together these used 4.7 vCPU-hours."]}}